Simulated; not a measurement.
{"material": "IrSn on BeTe(001)", "family": "metallic compounds on III–V and II–VI semiconductors", "design": {"semiconductor": "BeTe", "face": "(001)", "contact": "IrSn"}, "name": "IrSn on BeTe(001)", "semiconductor": "BeTe", "semiconductor_face": "(001)", "contact": "IrSn", "contact_structure": "relaxed from COD 1522618", "contact_space_group": "P6_3/mmc", "spin": "none, so any magnetic order is left out", "terminating_element": null, "segregated_element": null, "method": "Periodic cells of alternating semiconductor and contact, each with two interfaces and its own orientation of the contact, which takes the strain. The learned potential PET-MAD chose each cell's endings and arrangement. Our DFT code then relaxed all but the semiconductor's middle in r²SCAN (PAW, 480 eV). A barrier joins r²SCAN's Fermi level to the bulk's HSE06 band edges through the electrostatic potential in that middle, with spin–orbit coupling in the valence edge. It and the interface energy are means of the cell's two interfaces. The interface energy is against the bulk semiconductor and the strained contact, whose strain energy is the learned potential's, at the chemical potentials given, which are in the middle of any range that is left free, and against the pure element for any added atoms. That with no reservoir has each cell at the potentials that favour it least, of those that the two crystals allow. A relaxation has settled once its forces are under 0.12 eV/Å and the next step promises under 0.03 eV, or once they are under 0.35 eV/Å and two steps have gained under 0.03 eV.", "check_against_measurements": {"summary": "This method failed its comparison with measurements on such contacts. Against 47 published barriers of cleanly laid contacts on III–V crystals, nearly all pure metals and two on an antimony-covered face, it was 0.30 eV off (root mean square), and 0.19 eV too low on average. The difference between two contacts on one crystal was 0.22 eV off, which is worse than the 0.17 eV of predicting none, though the difference between two semiconductors under one metal did beat that. These compounds, the ordered alloys and interface energies are unchecked. So these values are this method's, and aren't known to be a real contact's.", "properties": {}}, "notes": ["every interface is clean and at 0 K; the search lets the outer 3 to 4 Å of each crystal mix, which for a reactive metal can take up most or all of the contact, as that may be only 11 Å thick", "the search is short and can miss the lowest arrangement, and the barriers have no image lowering or band bending", "the k-mesh is shifted to leave out the zone's centre, so states at a band's very edge aren't sampled; a negative barrier means that the Fermi level lies in the band, and its size is rough", "VASP supplied the band edges' small steps from the k-mesh to the true extrema, and the spin–orbit shift", "the comparison with measurements above has no II–VI crystal; in a separate one, electron barriers on ZnS, ZnTe and CdTe were nearly 0.4 eV too low"], "caution": "Some of these results are doubtful; see the notes after them.", "electron_barrier_eV": 1.77, "hole_barrier_eV": 0.64, "hse06_band_gap_eV": 2.41, "interface_energy_J_per_m2": 0.82, "interface_energy_with_no_reservoir_J_per_m2": 1.26, "values_are": "means over the cells", "cells_without_a_result": 0, "barrier_standard_error_eV": 0.08, "barrier_standard_error_is": "from the 0.14 eV by which such a contact's cells usually scatter", "chemical_potentials_against_the_elements_eV": {"Be": -0.47, "Te": -0.47, "Ir": -0.32, "Sn": -0.32}, "cells": [{"contact_face": "(10-10)", "contact_strains_percent": [6.4, 0.4], "area_angstrom2": 96.1, "formula": "Be48Ir24Sn32Te54", "electron_barrier_eV": 1.87, "hole_barrier_eV": 0.54, "interface_energy_J_per_m2": 0.79, "k_mesh": [6, 2, 1], "largest_force_eV_per_angstrom": 0.069, "relaxation_settled": true, "thickest_mixed_layer_angstrom": 0.0, "contact_atoms": 56, "contact_atoms_over_3.6_angstrom_from_the_semiconductors": 44, "structure_from_the_learned_potential": {"lattice_angstrom": [[4.002, 4.002, 0.0], [-12.007, 12.007, 0.0], [-2.046, 4.104, 37.662]], "species": ["Sn", "Sn", "Sn", "Sn", "Ir", "Ir", "Ir", "Ir", "Ir", "Ir", "Ir", "Ir", "Sn", "Sn", "Sn", "Sn", "Sn", "Sn", "Sn", "Sn", "Te", "Te", "Te", "Te", "Te", "Te", "Be", "Be", "Be", "Be", "Be", "Be", "Te", "Te", "Te", "Te", "Te", "Te", "Be", "Be", "Be", "Be", "Be", "Be", "Te", "Te", "Te", "Te", "Te", "Te", "Be", "Be", "Be", "Be", "Be", "Be", "Te", "Te", "Te", "Te", "Te", "Te", "Be", "Be", "Be", "Be", "Be", "Be", "Te", "Te", "Te", "Te", "Te", "Te", "Be", "Be", "Be", "Be", "Be", "Be", "Te", "Te", "Te", "Te", "Te", "Te", "Be", "Be", "Be", "Be", "Be", "Be", "Te", "Te", "Te", "Te", "Te", "Te", "Be", "Be", "Be", "Be", "Be", "Be", "Te", "Te", "Te", "Te", "Te", "Te", "Be", "Be", "Be", "Be", "Be", "Be", "Te", "Te", "Te", "Te", "Te", "Te", "Sn", "Sn", "Sn", "Sn", "Sn", "Sn", "Sn", "Sn", "Ir", "Ir", "Ir", "Ir", "Ir", "Ir", "Ir", "Ir", "Sn", "Sn", "Sn", "Sn", "Sn", "Sn", "Sn", "Sn", "Ir", "Ir", "Ir", "Ir", "Ir", "Ir", "Ir", "Ir", "Sn", "Sn", "Sn", "Sn"], "cartesian_positions_angstrom": [[1.147, 3.769, -16.666], [-7.801, 12.708, -16.678], [-4.776, 9.755, -16.526], [-1.799, 6.724, -16.329], [-8.26, 15.24, -15.791], [-4.346, 7.26, -15.42], [-5.364, 12.264, -15.438], [-7.282, 10.28, -15.497], [0.708, 6.172, -15.401], [-10.276, 13.306, -15.596], [-1.291, 4.22, -15.336], [-2.308, 9.196, -15.265], [-6.861, 7.76, -14.744], [-9.81, 10.803, -14.921], [-0.758, 1.682, -14.792], [-3.793, 4.712, -14.579], [2.494, 2.793, -13.539], [0.193, 4.561, -13.192], [-6.585, 11.506, -13.201], [-3.45, 8.156, -13.122], [-3.895, 5.891, -11.394], [-0.14, 1.953, -11.428], [-7.923, 9.734, -11.324], [-4.017, 10.246, -11.315], [-7.983, 13.825, -11.365], [-0.042, 6.399, -11.149], [-5.946, 6.051, -9.963], [1.912, 1.941, -10.022], [-6.005, 9.968, -9.865], [-2.01, 2.013, -9.889], [-9.913, 10.074, -9.955], [-2.014, 5.98, -9.835], [1.985, 3.96, -8.552], [-2.013, 8.045, -8.494], [-6.012, 12.033, -8.521], [-5.957, 7.991, -8.463], [-10.03, 12.011, -8.521], [-1.979, 3.995, -8.437], [-4.002, 12.014, -7.086], [-8.018, 12.02, -7.094], [3.973, 3.98, -7.104], [-0.0, 8.01, -7.062], [-3.983, 8.018, -7.04], [0.029, 3.99, -7.063], [-8.003, 10.014, -5.675], [-8.009, 14.005, -5.666], [-3.996, 6.006, -5.649], [-4.006, 10.023, -5.654], [0.001, 1.98, -5.667], [0.004, 6.0, -5.658], [-2.001, 10.006, -4.245], [-6.004, 10.006, -4.245], [2.001, 6.004, -4.245], [-2.001, 6.004, -4.245], [-6.004, 14.008, -4.245], [2.001, 2.001, -4.245], [-6.004, 8.005, -2.83], [-6.004, 12.007, -2.83], [-2.001, 4.002, -2.83], [-2.001, 8.005, -2.83], [-10.006, 12.007, -2.83], [2.001, 4.002, -2.83], [0.0, 8.005, -1.415], [-4.002, 8.005, -1.415], [4.002, 4.002, -1.415], [0.0, 4.002, -1.415], [-4.002, 12.007, -1.415], [-8.005, 12.007, -1.415], [-4.002, 6.004, 0.0], [-4.002, 10.006, 0.0], [0.0, 2.001, 0.0], [0.0, 6.004, 0.0], [-8.005, 10.006, 0.0], [-8.005, 14.008, 0.0], [2.001, 6.004, 1.415], [-2.001, 6.004, 1.415], [-6.004, 14.008, 1.415], [2.001, 2.001, 1.415], [-2.001, 10.006, 1.415], [-6.004, 10.006, 1.415], [-2.001, 4.002, 2.83], [-2.001, 8.005, 2.83], [-10.006, 12.007, 2.83], [2.001, 4.002, 2.83], [-6.004, 8.005, 2.83], [-6.004, 12.007, 2.83], [4.002, 4.002, 4.245], [0.0, 4.002, 4.245], [-4.002, 12.007, 4.245], [-8.005, 12.007, 4.245], [0.0, 8.005, 4.245], [-4.002, 8.005, 4.245], [-0.018, 2.004, 5.65], [-0.011, 6.003, 5.673], [-8.0, 10.001, 5.657], [-8.003, 14.0, 5.647], [-4.004, 6.008, 5.666], [-3.984, 10.006, 5.668], [-5.993, 9.976, 7.071], [-10.017, 13.985, 7.032], [-10.007, 10.005, 7.066], [-5.986, 6.041, 7.11], [-2.018, 6.024, 7.092], [-2.01, 2.001, 7.082], [-5.994, 11.985, 8.443], [-2.021, 8.036, 8.523], [2.023, 3.95, 8.45], [-2.031, 4.014, 8.51], [-10.044, 12.02, 8.491], [-5.964, 8.025, 8.565], [-7.978, 12.029, 9.843], [-4.016, 11.998, 9.912], [-0.077, 7.931, 9.937], [0.045, 3.994, 9.841], [-3.946, 8.116, 10.046], [-8.053, 15.948, 9.96], [-8.42, 10.052, 11.136], [-3.853, 5.988, 11.388], [-0.225, 2.009, 11.301], [0.268, 5.925, 11.281], [-3.967, 10.152, 11.47], [-7.897, 13.898, 11.412], [-10.163, 13.389, 13.121], [-1.564, 4.596, 13.07], [-6.74, 9.844, 13.306], [-4.917, 7.575, 13.531], [-6.787, 13.794, 14.642], [-3.81, 10.8, 14.831], [2.195, 4.842, 14.678], [-0.916, 7.84, 14.83], [-11.254, 12.309, 15.281], [-6.331, 11.309, 15.435], [-3.406, 8.295, 15.607], [-0.348, 5.295, 15.367], [-8.291, 9.326, 15.534], [-2.353, 3.365, 15.279], [-9.336, 14.352, 15.42], [-5.357, 6.288, 15.762], [-8.814, 11.849, 16.506], [0.142, 2.793, 16.401], [-2.8, 5.772, 16.466], [-5.866, 8.868, 16.757], [-2.55, 9.448, 18.002], [-5.414, 12.356, 17.857], [-8.344, 15.432, 17.73], [0.636, 6.431, 17.706], [-6.964, 7.918, 19.026], [-9.911, 10.89, 18.794], [-0.881, 1.927, 18.748], [-3.951, 4.931, 18.721], [-4.983, 9.918, 19.076], [-7.927, 12.916, 18.836], [1.128, 3.902, 18.663], [-1.928, 6.931, 18.706], [-4.398, 7.358, 19.923], [-7.517, 10.42, 19.951], [-10.429, 13.392, 19.814], [-1.362, 4.47, 19.632]]}, "structure_relaxed_in_r2scan": {"lattice_angstrom": [[4.002, 4.002, 0.0], [-12.007, 12.007, 0.0], [-2.11, 4.128, 37.667]], "species": ["Sn", "Sn", "Sn", "Sn", "Ir", "Ir", "Ir", "Ir", "Ir", "Ir", "Ir", "Ir", "Sn", "Sn", "Sn", "Sn", "Sn", "Sn", "Sn", "Sn", "Te", "Te", "Te", "Te", "Te", "Te", "Be", "Be", "Be", "Be", "Be", "Be", "Te", "Te", "Te", "Te", "Te", "Te", "Be", "Be", "Be", "Be", "Be", "Be", "Te", "Te", "Te", "Te", "Te", "Te", "Be", "Be", "Be", "Be", "Be", "Be", "Te", "Te", "Te", "Te", "Te", "Te", "Be", "Be", "Be", "Be", "Be", "Be", "Te", "Te", "Te", "Te", "Te", "Te", "Be", "Be", "Be", "Be", "Be", "Be", "Te", "Te", "Te", "Te", "Te", "Te", "Be", "Be", "Be", "Be", "Be", "Be", "Te", "Te", "Te", "Te", "Te", "Te", "Be", "Be", "Be", "Be", "Be", "Be", "Te", "Te", "Te", "Te", "Te", "Te", "Be", "Be", "Be", "Be", "Be", "Be", "Te", "Te", "Te", "Te", "Te", "Te", "Sn", "Sn", "Sn", "Sn", "Sn", "Sn", "Sn", "Sn", "Ir", "Ir", "Ir", "Ir", "Ir", "Ir", "Ir", "Ir", "Sn", "Sn", "Sn", "Sn", "Sn", "Sn", "Sn", "Sn", "Ir", "Ir", "Ir", "Ir", "Ir", "Ir", "Ir", "Ir", "Sn", "Sn", "Sn", "Sn"], "cartesian_positions_angstrom": [[1.203, 3.761, -16.661], [-7.792, 12.74, -16.661], [-4.746, 9.778, -16.546], [-1.79, 6.74, -16.349], [-8.201, 15.25, -15.739], [-4.338, 7.298, -15.437], [-5.331, 12.278, -15.489], [-7.248, 10.307, -15.498], [0.726, 6.179, -15.408], [-10.256, 13.324, -15.545], [-1.27, 4.24, -15.357], [-2.292, 9.21, -15.278], [-6.84, 7.786, -14.7], [-9.76, 10.817, -14.819], [-0.751, 1.694, -14.772], [-3.775, 4.741, -14.574], [2.544, 2.799, -13.501], [0.216, 4.53, -13.207], [-6.538, 11.517, -13.215], [-3.439, 8.171, -13.141], [-3.9, 5.874, -11.429], [-0.151, 1.918, -11.408], [-7.944, 9.76, -11.279], [-4.056, 10.239, -11.324], [-8.024, 13.772, -11.318], [-0.05, 6.371, -11.167], [-5.961, 6.038, -9.973], [1.893, 1.935, -9.98], [-6.023, 9.967, -9.849], [-2.024, 2.006, -9.882], [-9.934, 10.061, -9.921], [-2.025, 5.973, -9.855], [1.968, 3.961, -8.534], [-2.017, 8.034, -8.507], [-6.013, 12.022, -8.498], [-5.97, 7.978, -8.471], [-10.05, 12.003, -8.492], [-1.993, 3.995, -8.445], [-4.003, 12.006, -7.082], [-8.024, 12.015, -7.086], [3.959, 3.981, -7.094], [-0.006, 8.004, -7.073], [-3.99, 8.009, -7.053], [0.012, 3.99, -7.064], [-8.004, 10.007, -5.671], [-8.013, 14.004, -5.662], [-3.998, 6.001, -5.654], [-4.006, 10.013, -5.656], [-0.006, 1.983, -5.662], [-0.001, 6.002, -5.659], [-2.001, 10.006, -4.245], [-6.004, 10.006, -4.245], [2.001, 6.004, -4.245], [-2.001, 6.004, -4.245], [-6.004, 14.008, -4.245], [2.001, 2.001, -4.245], [-6.004, 8.005, -2.83], [-6.004, 12.007, -2.83], [-2.001, 4.002, -2.83], [-2.001, 8.005, -2.83], [-10.006, 12.007, -2.83], [2.001, 4.002, -2.83], [0.0, 8.005, -1.415], [-4.002, 8.005, -1.415], [4.002, 4.002, -1.415], [0.0, 4.002, -1.415], [-4.002, 12.007, -1.415], [-8.005, 12.007, -1.415], [-4.002, 6.004, 0.0], [-4.002, 10.006, 0.0], [0.0, 2.001, 0.0], [0.0, 6.004, 0.0], [-8.005, 10.006, 0.0], [-8.005, 14.008, 0.0], [2.001, 6.004, 1.415], [-2.001, 6.004, 1.415], [-6.004, 14.008, 1.415], [2.001, 2.001, 1.415], [-2.001, 10.006, 1.415], [-6.004, 10.006, 1.415], [-2.001, 4.002, 2.83], [-2.001, 8.005, 2.83], [-10.006, 12.007, 2.83], [2.001, 4.002, 2.83], [-6.004, 8.005, 2.83], [-6.004, 12.007, 2.83], [4.002, 4.002, 4.245], [0.0, 4.002, 4.245], [-4.002, 12.007, 4.245], [-8.005, 12.007, 4.245], [0.0, 8.005, 4.245], [-4.002, 8.005, 4.245], [-0.009, 2.005, 5.653], [-0.005, 6.003, 5.671], [-8.001, 10.004, 5.659], [-8.001, 14.002, 5.651], [-4.002, 6.011, 5.665], [-3.986, 10.01, 5.665], [-5.992, 9.987, 7.068], [-10.01, 13.994, 7.044], [-10.003, 10.008, 7.07], [-5.986, 6.045, 7.103], [-2.013, 6.026, 7.089], [-2.003, 2.004, 7.079], [-5.994, 11.994, 8.442], [-2.01, 8.046, 8.506], [2.032, 3.967, 8.457], [-2.022, 4.014, 8.5], [-10.035, 12.022, 8.496], [-5.96, 8.033, 8.547], [-7.972, 12.035, 9.846], [-4.006, 12.011, 9.891], [-0.064, 7.935, 9.922], [0.045, 4.011, 9.828], [-3.94, 8.123, 10.013], [-8.038, 15.964, 9.963], [-8.395, 10.054, 11.136], [-3.825, 6.022, 11.37], [-0.216, 2.046, 11.306], [0.255, 5.934, 11.256], [-3.951, 10.162, 11.445], [-7.874, 13.9, 11.427], [-10.171, 13.408, 13.14], [-1.585, 4.538, 13.078], [-6.714, 9.824, 13.302], [-4.915, 7.542, 13.514], [-6.801, 13.788, 14.594], [-3.816, 10.799, 14.793], [2.184, 4.833, 14.646], [-0.92, 7.81, 14.763], [-11.25, 12.296, 15.282], [-6.34, 11.304, 15.427], [-3.422, 8.288, 15.585], [-0.358, 5.272, 15.362], [-8.292, 9.316, 15.501], [-2.343, 3.347, 15.352], [-9.353, 14.359, 15.435], [-5.358, 6.247, 15.74], [-8.812, 11.849, 16.492], [0.145, 2.766, 16.425], [-2.806, 5.776, 16.473], [-5.876, 8.85, 16.739], [-2.574, 9.444, 17.977], [-5.418, 12.35, 17.826], [-8.357, 15.45, 17.721], [0.622, 6.406, 17.712], [-6.966, 7.915, 19.018], [-9.919, 10.895, 18.77], [-0.892, 1.934, 18.761], [-3.984, 4.927, 18.713], [-5.002, 9.927, 19.049], [-7.919, 12.917, 18.832], [1.117, 3.885, 18.698], [-1.936, 6.936, 18.708], [-4.405, 7.36, 19.915], [-7.529, 10.418, 19.95], [-10.421, 13.386, 19.826], [-1.377, 4.486, 19.679]]}}, {"contact_face": "(10-10)", "contact_strains_percent": [6.5, 0.3], "area_angstrom2": 96.1, "formula": "Be48Ir25Sn32Te54", "electron_barrier_eV": 1.61, "hole_barrier_eV": 0.8, "interface_energy_J_per_m2": 0.7, "k_mesh": [4, 2, 1], "largest_force_eV_per_angstrom": 0.077, "relaxation_settled": true, "thickest_mixed_layer_angstrom": 0.0, "contact_atoms": 57, "contact_atoms_over_3.6_angstrom_from_the_semiconductors": 42, "structure_from_the_learned_potential": {"lattice_angstrom": [[8.005, 0.0, 0.0], [0.0, 12.007, 0.0], [3.989, 0.144, 37.614]], "species": ["Ir", "Ir", "Ir", "Ir", "Ir", "Ir", "Ir", "Ir", "Sn", "Sn", "Sn", "Sn", "Sn", "Sn", "Sn", "Sn", "Te", "Te", "Te", "Te", "Te", "Te", "Be", "Be", "Be", "Be", "Be", "Be", "Te", "Te", "Te", "Te", "Te", "Te", "Be", "Be", "Be", "Be", "Be", "Be", "Te", "Te", "Te", "Te", "Te", "Te", "Be", "Be", "Be", "Be", "Be", "Be", "Te", "Te", "Te", "Te", "Te", "Te", "Be", "Be", "Be", "Be", "Be", "Be", "Te", "Te", "Te", "Te", "Te", "Te", "Be", "Be", "Be", "Be", "Be", "Be", "Te", "Te", "Te", "Te", "Te", "Te", "Be", "Be", "Be", "Be", "Be", "Be", "Te", "Te", "Te", "Te", "Te", "Te", "Be", "Be", "Be", "Be", "Be", "Be", "Te", "Te", "Te", "Te", "Te", "Te", "Be", "Be", "Be", "Be", "Be", "Be", "Te", "Te", "Te", "Te", "Te", "Te", "Ir", "Sn", "Sn", "Sn", "Sn", "Sn", "Sn", "Sn", "Sn", "Ir", "Ir", "Ir", "Ir", "Ir", "Ir", "Ir", "Ir", "Sn", "Sn", "Sn", "Sn", "Sn", "Sn", "Sn", "Sn", "Ir", "Ir", "Ir", "Ir", "Ir", "Ir", "Ir", "Ir", "Sn", "Sn", "Sn", "Sn", "Sn", "Sn", "Sn", "Sn"], "cartesian_positions_angstrom": [[1.995, 5.313, -15.345], [5.996, 5.309, -15.347], [1.993, 8.314, -15.304], [5.997, 8.312, -15.311], [1.995, 2.375, -15.34], [5.998, 2.379, -15.344], [1.996, 11.368, -15.271], [5.997, 11.37, -15.277], [7.998, 0.889, -14.385], [3.999, 0.891, -14.384], [7.997, 6.796, -14.386], [3.997, 6.798, -14.387], [1.996, 9.79, -13.195], [6.0, 9.791, -13.204], [1.977, 3.878, -13.105], [5.979, 3.877, -13.102], [8.003, 1.865, -11.479], [4.003, 1.865, -11.478], [8.009, 6.198, -11.454], [4.009, 6.198, -11.454], [4.005, 10.212, -11.082], [8.006, 10.214, -11.082], [6.008, 6.089, -10.064], [2.006, 6.09, -10.066], [6.002, 1.93, -10.023], [1.999, 1.933, -10.025], [6.004, 9.979, -9.637], [2.002, 9.982, -9.637], [6.008, 4.006, -8.66], [2.005, 4.008, -8.661], [6.006, 7.937, -8.428], [2.004, 7.938, -8.429], [2.004, 0.055, -8.425], [6.006, 0.052, -8.424], [4.005, 4.003, -7.18], [8.007, 4.003, -7.179], [4.004, 7.971, -7.025], [8.007, 7.971, -7.026], [8.007, 0.033, -7.013], [4.004, 0.033, -7.012], [4.004, 2.043, -5.67], [4.003, 5.961, -5.669], [4.003, 10.004, -5.657], [0.001, 2.041, -5.67], [0.001, 5.962, -5.669], [0.001, 10.004, -5.657], [6.004, 10.006, -4.245], [6.004, 2.001, -4.245], [6.004, 6.004, -4.245], [2.001, 10.006, -4.245], [2.001, 2.001, -4.245], [2.001, 6.004, -4.245], [6.004, 12.007, -2.83], [6.004, 4.002, -2.83], [6.004, 8.005, -2.83], [2.001, 12.007, -2.83], [2.001, 4.002, -2.83], [2.001, 8.005, -2.83], [0.0, 8.005, -1.415], [0.0, 0.0, -1.415], [0.0, 4.002, -1.415], [4.002, 8.005, -1.415], [4.002, 0.0, -1.415], [4.002, 4.002, -1.415], [0.0, 10.006, 0.0], [0.0, 2.001, 0.0], [0.0, 6.004, 0.0], [4.002, 10.006, 0.0], [4.002, 2.001, 0.0], [4.002, 6.004, 0.0], [2.001, 6.004, 1.415], [2.001, 10.006, 1.415], [2.001, 2.001, 1.415], [6.004, 6.004, 1.415], [6.004, 10.006, 1.415], [6.004, 2.001, 1.415], [2.001, 8.005, 2.83], [2.001, 12.007, 2.83], [2.001, 4.002, 2.83], [6.004, 8.005, 2.83], [6.004, 12.007, 2.83], [6.004, 4.002, 2.83], [4.002, 4.002, 4.245], [4.002, 8.005, 4.245], [4.002, 0.0, 4.245], [8.005, 4.002, 4.245], [8.005, 8.005, 4.245], [8.005, 0.0, 4.245], [4.0, 5.984, 5.675], [4.006, 10.005, 5.644], [4.0, 2.018, 5.676], [-0.0, 5.984, 5.675], [-0.006, 10.005, 5.644], [8.004, 2.018, 5.675], [1.999, 10.005, 7.026], [6.002, 10.005, 7.051], [6.002, 2.007, 7.088], [6.001, 5.998, 7.086], [1.999, 2.011, 7.087], [1.999, 5.994, 7.086], [6.001, 8.001, 8.46], [1.998, 8.01, 8.445], [6.002, 0.0, 8.46], [1.999, 11.999, 8.443], [6.0, 4.001, 8.601], [1.997, 4.002, 8.598], [8.01, 8.066, 9.846], [3.989, 8.072, 9.846], [0.007, 11.941, 9.845], [3.99, 11.944, 9.845], [3.998, 4.004, 10.034], [8.0, 4.0, 10.036], [0.069, 10.001, 11.255], [3.921, 10.006, 11.257], [4.0, 6.119, 11.347], [7.994, 6.115, 11.349], [4.005, 1.886, 11.348], [7.998, 1.88, 11.348], [5.998, 9.998, 12.985], [5.996, 7.236, 13.249], [6.0, 0.744, 13.248], [1.995, 6.913, 13.359], [1.999, 1.073, 13.354], [3.944, 9.994, 14.606], [0.048, 9.995, 14.605], [4.008, 3.989, 14.809], [7.988, 3.995, 14.812], [5.998, 2.388, 15.413], [5.993, 5.593, 15.42], [1.995, 11.527, 15.488], [1.992, 8.462, 15.488], [1.996, 5.509, 15.582], [1.993, 2.471, 15.576], [5.996, 8.526, 15.615], [5.996, 11.458, 15.622], [7.977, 7.032, 16.688], [7.978, 0.949, 16.688], [4.016, 7.036, 16.689], [4.018, 0.952, 16.687], [5.994, 9.987, 17.886], [5.994, 3.978, 17.749], [1.992, 9.993, 17.796], [1.991, 3.98, 17.893], [4.01, 5.485, 18.89], [3.972, 11.482, 18.962], [7.973, 5.484, 18.892], [8.013, 11.481, 18.964], [3.968, 8.501, 18.967], [4.009, 2.48, 18.903], [8.015, 8.5, 18.965], [7.974, 2.48, 18.903], [5.992, 6.992, 19.988], [5.992, 0.974, 20.004], [1.99, 6.957, 19.984], [1.99, 1.004, 19.999], [3.983, 9.997, 21.212], [3.99, 3.987, 21.142], [7.986, 9.994, 21.211], [7.981, 3.985, 21.142]]}, "structure_relaxed_in_r2scan": {"lattice_angstrom": [[8.005, 0.0, 0.0], [0.0, 12.007, 0.0], [3.993, 0.134, 37.585]], "species": ["Ir", "Ir", "Ir", "Ir", "Ir", "Ir", "Ir", "Ir", "Sn", "Sn", "Sn", "Sn", "Sn", "Sn", "Sn", "Sn", "Te", "Te", "Te", "Te", "Te", "Te", "Be", "Be", "Be", "Be", "Be", "Be", "Te", "Te", "Te", "Te", "Te", "Te", "Be", "Be", "Be", "Be", "Be", "Be", "Te", "Te", "Te", "Te", "Te", "Te", "Be", "Be", "Be", "Be", "Be", "Be", "Te", "Te", "Te", "Te", "Te", "Te", "Be", "Be", "Be", "Be", "Be", "Be", "Te", "Te", "Te", "Te", "Te", "Te", "Be", "Be", "Be", "Be", "Be", "Be", "Te", "Te", "Te", "Te", "Te", "Te", "Be", "Be", "Be", "Be", "Be", "Be", "Te", "Te", "Te", "Te", "Te", "Te", "Be", "Be", "Be", "Be", "Be", "Be", "Te", "Te", "Te", "Te", "Te", "Te", "Be", "Be", "Be", "Be", "Be", "Be", "Te", "Te", "Te", "Te", "Te", "Te", "Ir", "Sn", "Sn", "Sn", "Sn", "Sn", "Sn", "Sn", "Sn", "Ir", "Ir", "Ir", "Ir", "Ir", "Ir", "Ir", "Ir", "Sn", "Sn", "Sn", "Sn", "Sn", "Sn", "Sn", "Sn", "Ir", "Ir", "Ir", "Ir", "Ir", "Ir", "Ir", "Ir", "Sn", "Sn", "Sn", "Sn", "Sn", "Sn", "Sn", "Sn"], "cartesian_positions_angstrom": [[1.999, 5.347, -15.354], [5.998, 5.337, -15.353], [1.995, 8.32, -15.32], [6.002, 8.312, -15.315], [1.995, 2.371, -15.357], [6.002, 2.378, -15.35], [2.0, 11.398, -15.294], [5.997, 11.406, -15.29], [8.003, 0.903, -14.39], [3.997, 0.909, -14.388], [8.002, 6.816, -14.39], [3.998, 6.821, -14.39], [2.0, 9.831, -13.237], [6.002, 9.831, -13.241], [2.003, 3.878, -13.153], [6.006, 3.882, -13.139], [8.002, 1.863, -11.464], [3.998, 1.864, -11.463], [8.001, 6.128, -11.453], [4.0, 6.128, -11.454], [4.004, 10.111, -11.094], [8.004, 10.111, -11.094], [6.001, 6.079, -10.044], [1.999, 6.075, -10.045], [6.001, 1.93, -10.013], [1.998, 1.93, -10.012], [6.004, 9.994, -9.658], [2.001, 9.994, -9.658], [6.003, 4.005, -8.635], [2.001, 4.004, -8.634], [6.004, 7.95, -8.43], [2.001, 7.948, -8.432], [2.001, 0.043, -8.42], [6.003, 0.044, -8.42], [4.003, 4.003, -7.175], [8.005, 4.003, -7.175], [4.002, 7.976, -7.031], [8.005, 7.976, -7.031], [8.005, 0.025, -7.02], [4.002, 0.025, -7.019], [4.002, 2.038, -5.664], [4.002, 5.968, -5.666], [4.002, 10.003, -5.649], [-0.0, 2.038, -5.664], [0.0, 5.968, -5.666], [-0.0, 10.003, -5.649], [6.004, 10.006, -4.245], [6.004, 2.001, -4.245], [6.004, 6.004, -4.245], [2.001, 10.006, -4.245], [2.001, 2.001, -4.245], [2.001, 6.004, -4.245], [6.004, 12.007, -2.83], [6.004, 4.002, -2.83], [6.004, 8.005, -2.83], [2.001, 12.007, -2.83], [2.001, 4.002, -2.83], [2.001, 8.005, -2.83], [0.0, 8.005, -1.415], [0.0, 0.0, -1.415], [0.0, 4.002, -1.415], [4.002, 8.005, -1.415], [4.002, 0.0, -1.415], [4.002, 4.002, -1.415], [0.0, 10.006, 0.0], [0.0, 2.001, 0.0], [0.0, 6.004, 0.0], [4.002, 10.006, 0.0], [4.002, 2.001, 0.0], [4.002, 6.004, 0.0], [2.001, 6.004, 1.415], [2.001, 10.006, 1.415], [2.001, 2.001, 1.415], [6.004, 6.004, 1.415], [6.004, 10.006, 1.415], [6.004, 2.001, 1.415], [2.001, 8.005, 2.83], [2.001, 12.007, 2.83], [2.001, 4.002, 2.83], [6.004, 8.005, 2.83], [6.004, 12.007, 2.83], [6.004, 4.002, 2.83], [4.002, 4.002, 4.245], [4.002, 8.005, 4.245], [4.002, 0.0, 4.245], [8.005, 4.002, 4.245], [8.005, 8.005, 4.245], [8.005, 0.0, 4.245], [3.998, 5.988, 5.674], [4.002, 10.006, 5.638], [3.998, 2.015, 5.673], [0.002, 5.988, 5.674], [-0.002, 10.006, 5.638], [8.006, 2.015, 5.673], [1.999, 10.005, 7.039], [6.002, 10.005, 7.046], [6.002, 2.0, 7.09], [6.002, 6.001, 7.091], [2.0, 2.002, 7.103], [1.999, 5.999, 7.105], [6.0, 8.009, 8.452], [1.998, 8.023, 8.457], [6.0, -0.007, 8.452], [1.999, 11.987, 8.459], [6.001, 3.999, 8.572], [1.998, 3.999, 8.598], [7.995, 8.076, 9.858], [4.004, 8.077, 9.858], [-0.01, 11.93, 9.858], [4.006, 11.932, 9.859], [4.018, 3.998, 10.02], [7.983, 3.998, 10.02], [0.064, 10.003, 11.285], [3.929, 10.004, 11.284], [4.009, 6.117, 11.329], [7.987, 6.116, 11.329], [4.013, 1.879, 11.337], [7.986, 1.878, 11.335], [5.998, 10.002, 13.038], [5.997, 7.202, 13.25], [5.999, 0.781, 13.257], [1.995, 6.902, 13.354], [1.995, 1.079, 13.354], [3.932, 9.997, 14.643], [0.054, 10.002, 14.648], [4.003, 3.991, 14.822], [7.988, 4.0, 14.823], [5.999, 2.384, 15.444], [5.993, 5.6, 15.446], [1.996, 11.547, 15.495], [1.992, 8.446, 15.488], [1.996, 5.512, 15.584], [1.99, 2.473, 15.577], [5.996, 8.505, 15.59], [5.992, 11.482, 15.602], [7.986, 7.042, 16.698], [7.986, 0.946, 16.696], [4.004, 7.048, 16.7], [4.004, 0.954, 16.696], [5.993, 9.983, 17.86], [5.993, 3.992, 17.768], [1.992, 9.985, 17.78], [1.991, 3.983, 17.882], [4.006, 5.491, 18.897], [3.971, 11.47, 18.946], [7.98, 5.491, 18.899], [8.015, 11.469, 18.949], [3.973, 8.516, 18.969], [4.014, 2.486, 18.905], [8.013, 8.516, 18.964], [7.972, 2.485, 18.902], [5.993, 6.998, 19.95], [5.994, 0.964, 19.958], [1.99, 6.97, 19.948], [1.991, 1.004, 19.953], [3.986, 10.012, 21.199], [3.997, 3.995, 21.13], [7.994, 10.006, 21.198], [7.983, 3.99, 21.13]]}}, {"contact_face": "(10-10)", "contact_strains_percent": [0.4, -5.4], "area_angstrom2": 64.1, "formula": "Be32Ir18Sn24Te36", "electron_barrier_eV": 1.83, "hole_barrier_eV": 0.58, "interface_energy_J_per_m2": 0.97, "k_mesh": [6, 2, 1], "largest_force_eV_per_angstrom": 0.095, "relaxation_settled": true, "thickest_mixed_layer_angstrom": 0.0, "contact_atoms": 42, "contact_atoms_over_3.6_angstrom_from_the_semiconductors": 31, "structure_from_the_learned_potential": {"lattice_angstrom": [[4.002, 4.002, 0.0], [-8.005, 8.005, 0.0], [0.21, 2.752, 38.456]], "species": ["Ir", "Ir", "Ir", "Ir", "Ir", "Ir", "Sn", "Sn", "Sn", "Sn", "Sn", "Sn", "Te", "Te", "Te", "Te", "Be", "Be", "Be", "Be", "Te", "Te", "Te", "Te", "Be", "Be", "Be", "Be", "Te", "Te", "Te", "Te", "Be", "Be", "Be", "Be", "Te", "Te", "Te", "Te", "Be", "Be", "Be", "Be", "Te", "Te", "Te", "Te", "Be", "Be", "Be", "Be", "Te", "Te", "Te", "Te", "Be", "Be", "Be", "Be", "Te", "Te", "Te", "Te", "Be", "Be", "Be", "Be", "Te", "Te", "Te", "Te", "Be", "Be", "Be", "Be", "Te", "Te", "Te", "Te", "Sn", "Sn", "Sn", "Sn", "Sn", "Sn", "Ir", "Ir", "Ir", "Ir", "Ir", "Ir", "Sn", "Sn", "Sn", "Sn", "Sn", "Sn", "Ir", "Ir", "Ir", "Ir", "Ir", "Ir", "Sn", "Sn", "Sn", "Sn", "Sn", "Sn"], "cartesian_positions_angstrom": [[-3.945, 8.54, -15.756], [-0.166, 0.882, -15.578], [-3.06, 3.728, -15.499], [1.859, 2.898, -15.444], [-5.889, 6.527, -15.705], [-1.025, 5.794, -15.527], [-3.48, 6.18, -14.685], [-0.601, 3.333, -14.653], [-6.004, 8.626, -14.02], [-0.37, 7.247, -13.296], [-2.563, 9.073, -13.603], [2.854, 4.042, -13.223], [-3.894, 5.998, -11.462], [-0.146, 2.154, -11.396], [-3.997, 10.018, -11.282], [0.052, 5.6, -11.137], [-5.887, 6.051, -9.992], [1.868, 1.957, -9.958], [-2.021, 5.985, -9.915], [-1.978, 2.058, -9.819], [-1.98, 8.029, -8.546], [-5.995, 8.005, -8.525], [2.022, 3.972, -8.498], [-2.032, 4.026, -8.425], [-3.979, 8.028, -7.106], [-7.988, 7.981, -7.074], [0.004, 4.0, -7.061], [-0.032, 8.012, -7.049], [0.002, 1.988, -5.667], [-0.001, 6.002, -5.653], [-4.008, 6.025, -5.669], [-3.996, 9.999, -5.66], [-6.004, 6.004, -4.245], [2.001, 2.001, -4.245], [2.001, 6.004, -4.245], [-2.001, 6.004, -4.245], [-6.004, 8.005, -2.83], [2.001, 4.002, -2.83], [-2.001, 4.002, -2.83], [-2.001, 8.005, -2.83], [0.0, 8.005, -1.415], [-4.002, 8.005, -1.415], [0.0, 0.0, -1.415], [0.0, 4.002, -1.415], [-4.002, 6.004, 0.0], [-4.002, 10.006, 0.0], [0.0, 2.001, 0.0], [0.0, 6.004, 0.0], [2.001, 6.004, 1.415], [-2.001, 6.004, 1.415], [-2.001, 10.006, 1.415], [2.001, 2.001, 1.415], [-2.001, 4.002, 2.83], [-2.001, 8.005, 2.83], [-6.004, 8.005, 2.83], [2.001, 4.002, 2.83], [0.0, 0.0, 4.245], [0.0, 4.002, 4.245], [-4.002, 4.002, 4.245], [-4.002, 8.005, 4.245], [-0.018, 2.005, 5.667], [0.007, 5.996, 5.656], [-3.988, 6.0, 5.664], [-4.005, 10.008, 5.652], [1.996, 2.039, 7.061], [-2.001, 10.006, 7.061], [-1.977, 5.986, 7.076], [1.978, 5.98, 7.104], [-6.014, 8.035, 8.429], [-1.978, 7.986, 8.493], [-2.006, 3.989, 8.516], [1.976, 3.994, 8.552], [-4.056, 7.948, 9.85], [0.026, 0.05, 9.918], [-3.964, 4.126, 9.956], [-0.054, 3.891, 9.994], [-3.588, 9.966, 11.097], [-0.111, 6.014, 11.265], [-4.089, 6.11, 11.437], [0.025, 1.917, 11.468], [-1.964, 7.455, 13.304], [1.164, 4.704, 13.446], [-4.992, 10.499, 13.381], [-2.509, 4.192, 13.942], [-5.117, 6.697, 14.635], [0.052, 1.61, 14.69], [-3.547, 11.145, 15.554], [-0.368, 4.069, 15.544], [-0.684, 8.275, 15.546], [-5.501, 9.143, 15.544], [-2.678, 6.311, 15.613], [1.622, 6.098, 15.618], [2.045, 3.595, 16.742], [-0.527, 6.172, 17.211], [-3.108, 8.754, 16.832], [-1.258, 2.936, 17.92], [-3.808, 5.412, 17.916], [-6.482, 8.139, 17.901], [-1.529, 5.147, 19.446], [-4.138, 7.776, 19.182], [1.13, 2.554, 19.042], [0.502, 7.189, 19.445], [-2.152, 9.784, 19.186], [3.109, 4.51, 19.029], [0.91, 4.801, 20.603], [-1.872, 7.527, 20.626], [-4.559, 10.156, 20.369], [-2.415, 4.064, 21.768], [-5.229, 6.866, 21.511], [0.125, 1.505, 21.262]]}, "structure_relaxed_in_r2scan": {"lattice_angstrom": [[4.002, 4.002, 0.0], [-8.005, 8.005, 0.0], [0.269, 2.782, 38.363]], "species": ["Ir", "Ir", "Ir", "Ir", "Ir", "Ir", "Sn", "Sn", "Sn", "Sn", "Sn", "Sn", "Te", "Te", "Te", "Te", "Be", "Be", "Be", "Be", "Te", "Te", "Te", "Te", "Be", "Be", "Be", "Be", "Te", "Te", "Te", "Te", "Be", "Be", "Be", "Be", "Te", "Te", "Te", "Te", "Be", "Be", "Be", "Be", "Te", "Te", "Te", "Te", "Be", "Be", "Be", "Be", "Te", "Te", "Te", "Te", "Be", "Be", "Be", "Be", "Te", "Te", "Te", "Te", "Be", "Be", "Be", "Be", "Te", "Te", "Te", "Te", "Be", "Be", "Be", "Be", "Te", "Te", "Te", "Te", "Sn", "Sn", "Sn", "Sn", "Sn", "Sn", "Ir", "Ir", "Ir", "Ir", "Ir", "Ir", "Sn", "Sn", "Sn", "Sn", "Sn", "Sn", "Ir", "Ir", "Ir", "Ir", "Ir", "Ir", "Sn", "Sn", "Sn", "Sn", "Sn", "Sn"], "cartesian_positions_angstrom": [[-3.928, 8.482, -15.734], [-0.259, 0.875, -15.564], [-3.084, 3.69, -15.517], [1.765, 2.912, -15.455], [-5.908, 6.448, -15.638], [-1.053, 5.71, -15.524], [-3.498, 6.122, -14.645], [-0.669, 3.286, -14.524], [-6.049, 8.625, -14.091], [-0.438, 7.178, -13.345], [-2.606, 9.018, -13.527], [2.69, 4.064, -13.217], [-3.871, 6.023, -11.449], [-0.087, 2.168, -11.396], [-3.982, 10.112, -11.286], [0.085, 5.641, -11.136], [-5.87, 6.064, -9.99], [1.915, 1.976, -9.938], [-1.998, 5.997, -9.91], [-1.934, 2.064, -9.832], [-1.968, 8.043, -8.542], [-5.976, 8.017, -8.514], [2.031, 3.99, -8.49], [-2.008, 4.031, -8.432], [-3.966, 8.033, -7.107], [-7.975, 7.99, -7.077], [0.012, 4.01, -7.061], [-0.016, 8.021, -7.061], [0.006, 1.996, -5.665], [0.003, 6.012, -5.654], [-4.002, 6.028, -5.668], [-3.992, 10.006, -5.66], [-6.004, 6.004, -4.245], [2.001, 2.001, -4.245], [2.001, 6.004, -4.245], [-2.001, 6.004, -4.245], [-6.004, 8.005, -2.83], [2.001, 4.002, -2.83], [-2.001, 4.002, -2.83], [-2.001, 8.005, -2.83], [0.0, 8.005, -1.415], [-4.002, 8.005, -1.415], [0.0, 0.0, -1.415], [0.0, 4.002, -1.415], [-4.002, 6.004, 0.0], [-4.002, 10.006, 0.0], [0.0, 2.001, 0.0], [0.0, 6.004, 0.0], [2.001, 6.004, 1.415], [-2.001, 6.004, 1.415], [-2.001, 10.006, 1.415], [2.001, 2.001, 1.415], [-2.001, 4.002, 2.83], [-2.001, 8.005, 2.83], [-6.004, 8.005, 2.83], [2.001, 4.002, 2.83], [0.0, 0.0, 4.245], [0.0, 4.002, 4.245], [-4.002, 4.002, 4.245], [-4.002, 8.005, 4.245], [-0.017, 2.004, 5.672], [0.002, 5.996, 5.66], [-3.995, 6.0, 5.666], [-4.006, 10.008, 5.655], [1.996, 2.029, 7.069], [-2.005, 10.003, 7.067], [-1.984, 5.982, 7.079], [1.977, 5.978, 7.107], [-6.01, 8.022, 8.442], [-1.983, 7.985, 8.495], [-2.011, 3.988, 8.516], [1.973, 3.99, 8.548], [-4.048, 7.928, 9.86], [0.024, 0.035, 9.914], [-3.973, 4.098, 9.953], [-0.058, 3.9, 9.989], [-3.604, 9.949, 11.114], [-0.168, 6.015, 11.294], [-4.106, 6.088, 11.446], [-0.012, 1.914, 11.446], [-1.972, 7.483, 13.324], [1.169, 4.71, 13.427], [-4.971, 10.532, 13.403], [-2.529, 4.203, 14.056], [-5.116, 6.727, 14.616], [0.072, 1.596, 14.618], [-3.528, 11.163, 15.564], [-0.32, 4.022, 15.546], [-0.727, 8.32, 15.585], [-5.503, 9.153, 15.54], [-2.696, 6.355, 15.648], [1.664, 6.047, 15.635], [2.072, 3.563, 16.751], [-0.505, 6.16, 17.152], [-3.138, 8.788, 16.816], [-1.234, 2.913, 17.914], [-3.816, 5.427, 17.93], [-6.474, 8.172, 17.88], [-1.513, 5.156, 19.396], [-4.152, 7.796, 19.154], [1.14, 2.554, 19.05], [0.509, 7.186, 19.393], [-2.167, 9.818, 19.164], [3.138, 4.495, 19.016], [0.918, 4.815, 20.538], [-1.862, 7.537, 20.54], [-4.562, 10.149, 20.359], [-2.412, 4.072, 21.689], [-5.181, 6.84, 21.478], [0.145, 1.492, 21.256]]}}], "notes_on_the_results": {"notes": ["in cells 1, 2 and 3 the two interfaces together are rich in the semiconductor's anions, as the search could choose among a face's endings and add atoms; a real contact with fewer to draw on could have another barrier", "the search could add or remove atoms at the chemical potentials given, as if from a reservoir, and the interface energy includes what that gained; had the two crystals been their only source, with pure elements left over, the same cells would give 1.26 J/m², or less if those elements reacted in turn"]}, "run_times": ["structure search with the learned potential PET-MAD, 4 runs (110 to 159 atoms): 767 to 965 s each on 16 vCPUs (AMD EPYC).", "r²SCAN relaxation in our DFT code, 3 runs (110 to 159 atoms): 96 to 185 s each on 16 vCPUs (AMD EPYC).", "r²SCAN single point in our DFT code (158 atoms): 287 s on 60 vCPUs (AMD EPYC).", "r²SCAN single point in our DFT code, 2 runs (110 to 159 atoms): 107 to 368 s each on 16 vCPUs (AMD EPYC, Intel Xeon)."]}